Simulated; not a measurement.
{"material": "amorphous Zn₀.₈Mg₀.₂O₁ on GaN", "family": "amorphous insulators on GaN and silicon carbide", "design": {"channel": "GaN", "host": "Zn", "guest": "Mg", "share": 0.2, "nitrogen": 0}, "what": "one periodic stack of amorphous Zn₀.₈Mg₀.₂O₁ and GaN(0001), with two interfaces", "formula": "Ga120Mg15Zn60H18N120O84", "method": "Quenched from the melt with the learned potential PET-MAD, and partly relaxed in r²SCAN with the channel's inner planes held. The barriers use this stack's line-up, HSE06 edges for the channel, and dielectric-dependent PBE0 edges for the vibrating glass. The channel is two mirrored halves, whose backs are capped with hydrogen and face each other across a gap.", "check_against_measurements": {"summary": "Barriers for holes were compared with 18 photoemission values from three groups, mostly of simple oxides on GaN. A change of insulator within one group's values was 0.63 eV off, against 1.03 eV for predicting no change, but among the metal oxides alone it was hardly better than predicting no change. Barriers for electrons failed the same check (1.6 eV off, no better than no change), and oxynitrides, the interface's own dipole and the other properties are unchecked.", "properties": {"barrier for holes": {"bar": "missed, with an error in a change of 0.63 eV, where 0.5 was allowed and predicting no change gives 1.03", "least_change_taken_as_resolved": "0.65 eV"}}, "failed": {"barrier for electrons": "an error in a change of 1.63 eV, against a bar of 0.50 and 1.60 for predicting no change"}}, "known_limit": "Against 12 measured cases on GaN and SiC, ten of this method's conduction edges were within about 0.8 eV, as often high as low. MgO's was about 3 eV too low, and that of an oxide of Al and Ti 1.5 eV too high. So a change in the barrier for electrons between insulators was no better than predicting none.", "caveats": ["By our own rule, a cell is partly crystallised if its cations' strongest Bragg peak is over half a perfect crystal's. Glassy ones have 0.15 to 0.4 of it, and some lie between.", "The hybrid's gaps of these glasses can miss those of real films by about 2 eV either way. Silica's is 9.9 eV against a measured 8.9 (Afanas'ev and Stesmans, 2000), and MgO's barriers on GaN are 2.3 eV for holes and 0.1 for electrons, against a measured 1.2 and 2.8 (Supardan and colleagues, 2019)."], "against_photoemission": "This very pair wasn't compared. In the check's ZnO on GaN, the barrier for holes is 0.71 eV below one group's measured value. This design may miss by another amount.", "quench_ps": 14.4, "partly_crystallised": false, "strongest_bragg_peak_of_the_cations": 0.455, "barriers_ev": {"electrons": -0.35, "holes": 0.494}, "r2scan_gap_at_one_k_point_ev": 2.023, "largest_force_left_ev_angstrom": 0.068, "structure_from_learned_potential": {"lattice_angstrom": [[9.567, 5.524, 0.0], [-9.567, 5.524, 0.0], [0.0, 0.0, 49.314]], "sites_fractional": [["Ga", 0.0073, 0.4995, 0.5692], ["Ga", 0.1693, 0.8317, 0.5685], ["Ga", 0.0028, 0.9968, 0.5679], ["Ga", 0.168, 0.3302, 0.5697], ["Ga", 0.3365, 0.6675, 0.5701], ["Ga", 0.3385, 0.1679, 0.5667], ["Ga", 0.5016, 0.4973, 0.57], ["Ga", 0.6701, 0.8347, 0.5683], ["Ga", 0.5003, 0.9995, 0.5696], ["Ga", 0.6755, 0.3347, 0.5687], ["Ga", 0.8328, 0.6624, 0.568], ["Ga", 0.8359, 0.1648, 0.569], ["N", 0.1713, 0.6663, 0.5558], ["N", 0.3349, 0.9987, 0.5554], ["N", 0.1689, 0.1657, 0.5556], ["N", 0.3353, 0.4985, 0.5571], ["N", 0.5021, 0.8336, 0.5563], ["N", 0.5077, 0.336, 0.5559], ["N", 0.6658, 0.6646, 0.5562], ["N", 0.837, 0.9995, 0.5555], ["N", 0.6685, 0.1648, 0.5562], ["N", 0.8403, 0.4997, 0.5556], ["N", 0.0009, 0.8294, 0.5556], ["N", 0.0029, 0.3312, 0.5561], ["Ga", 0.1673, 0.6664, 0.5164], ["Ga", 0.3337, 0.9994, 0.5161], ["Ga", 0.1667, 0.1669, 0.5161], ["Ga", 0.3336, 0.4999, 0.517], ["Ga", 0.4999, 0.8333, 0.5166], ["Ga", 0.5016, 0.3345, 0.5163], ["Ga", 0.6662, 0.6662, 0.5164], ["Ga", 0.8337, 0.0001, 0.5161], ["Ga", 0.6667, 0.1662, 0.5165], ["Ga", 0.8345, 0.4998, 0.5162], ["Ga", 0.0002, 0.8328, 0.5162], ["Ga", 0.0004, 0.3331, 0.5165], ["N", 0.0, 0.5, 0.5033], ["N", 0.1667, 0.8333, 0.5033], ["N", 0.0, 0.0, 0.5033], ["N", 0.1667, 0.3333, 0.5033], ["N", 0.3333, 0.6667, 0.5033], ["N", 0.3333, 0.1667, 0.5033], ["N", 0.5, 0.5, 0.5033], ["N", 0.6667, 0.8333, 0.5033], ["N", 0.5, 0.0, 0.5033], ["N", 0.6667, 0.3333, 0.5033], ["N", 0.8333, 0.6667, 0.5033], ["N", 0.8333, 0.1667, 0.5033], ["Ga", 0.0, 0.5, 0.4636], ["Ga", 0.1667, 0.8333, 0.4636], ["Ga", 0.0, 0.0, 0.4636], ["Ga", 0.1667, 0.3333, 0.4636], ["Ga", 0.3333, 0.6667, 0.4636], ["Ga", 0.3333, 0.1667, 0.4636], ["Ga", 0.5, 0.5, 0.4636], ["Ga", 0.6667, 0.8333, 0.4636], ["Ga", 0.5, 0.0, 0.4636], ["Ga", 0.6667, 0.3333, 0.4636], ["Ga", 0.8333, 0.6667, 0.4636], ["Ga", 0.8333, 0.1667, 0.4636], ["N", 0.1667, 0.6667, 0.4506], ["N", 0.3333, 1.0, 0.4506], ["N", 0.1667, 0.1667, 0.4506], ["N", 0.3333, 0.5, 0.4506], ["N", 0.5, 0.8333, 0.4506], ["N", 0.5, 0.3333, 0.4506], ["N", 0.6667, 0.6667, 0.4506], ["N", 0.8333, 1.0, 0.4506], ["N", 0.6667, 0.1667, 0.4506], ["N", 0.8333, 0.5, 0.4506], ["N", 0.0, 0.8333, 0.4506], ["N", 1.0, 0.3333, 0.4506], ["Ga", 0.1667, 0.6667, 0.411], ["Ga", 0.3333, 1.0, 0.411], ["Ga", 0.1667, 0.1667, 0.411], ["Ga", 0.3333, 0.5, 0.411], ["Ga", 0.5, 0.8333, 0.411], ["Ga", 0.5, 0.3333, 0.411], ["Ga", 0.6667, 0.6667, 0.411], ["Ga", 0.8333, 1.0, 0.411], ["Ga", 0.6667, 0.1667, 0.411], ["Ga", 0.8333, 0.5, 0.411], ["Ga", 0.0, 0.8333, 0.411], ["Ga", 1.0, 0.3333, 0.411], ["N", 0.0, 0.5, 0.398], ["N", 0.1667, 0.8333, 0.398], ["N", 0.0, 0.0, 0.398], ["N", 0.1667, 0.3333, 0.398], ["N", 0.3333, 0.6667, 0.398], ["N", 0.3333, 0.1667, 0.398], ["N", 0.5, 0.5, 0.398], ["N", 0.6667, 0.8333, 0.398], ["N", 0.5, 0.0, 0.398], ["N", 0.6667, 0.3333, 0.398], ["N", 0.8333, 0.6667, 0.398], ["N", 0.8333, 0.1667, 0.398], ["Ga", 0.0, 0.5, 0.3583], ["Ga", 0.1667, 0.8333, 0.3583], ["Ga", 0.0, 0.0, 0.3583], ["Ga", 0.1667, 0.3333, 0.3583], ["Ga", 0.3333, 0.6667, 0.3583], ["Ga", 0.3333, 0.1667, 0.3583], ["Ga", 0.5, 0.5, 0.3583], ["Ga", 0.6667, 0.8333, 0.3583], ["Ga", 0.5, 0.0, 0.3583], ["Ga", 0.6667, 0.3333, 0.3583], ["Ga", 0.8333, 0.6667, 0.3583], ["Ga", 0.8333, 0.1667, 0.3583], ["N", 0.1667, 0.6667, 0.3453], ["N", 0.3333, 1.0, 0.3453], ["N", 0.1667, 0.1667, 0.3453], ["N", 0.3333, 0.5, 0.3453], ["N", 0.5, 0.8333, 0.3453], ["N", 0.5, 0.3333, 0.3453], ["N", 0.6667, 0.6667, 0.3453], ["N", 0.8333, 1.0, 0.3453], ["N", 0.6667, 0.1667, 0.3453], ["N", 0.8333, 0.5, 0.3453], ["N", 0.0, 0.8333, 0.3453], ["N", 1.0, 0.3333, 0.3453], ["H", 0.3333, 1.0, 0.3246], ["H", 0.1667, 0.1667, 0.3246], ["H", 0.3333, 0.5, 0.3246], ["H", 0.5, 0.8333, 0.3246], ["H", 0.6667, 0.6667, 0.3246], ["H", 0.6667, 0.1667, 0.3246], ["H", 0.8333, 0.5, 0.3246], ["H", 0.0, 0.8333, 0.3246], ["H", 1.0, 0.3333, 0.3246], ["Ga", 0.9948, 0.4954, 0.0018], ["Ga", 0.1636, 0.8318, 0.9998], ["Ga", 0.001, 0.002, 0.9982], ["Ga", 0.1628, 0.333, 0.0025], ["Ga", 0.3321, 0.6656, 0.0013], ["Ga", 0.3306, 0.1648, 0.9992], ["Ga", 0.4995, 0.4997, 0.0001], ["Ga", 0.6647, 0.832, 0.9995], ["Ga", 0.4944, 0.9964, 0.0001], ["Ga", 0.6614, 0.3319, 0.9998], ["Ga", 0.8318, 0.6668, 0.9995], ["Ga", 0.8307, 0.1639, 0.0004], ["N", 0.1634, 0.6641, 0.0132], ["N", 0.3302, 0.9994, 0.0129], ["N", 0.1662, 0.166, 0.013], ["N", 0.3332, 0.4996, 0.0137], ["N", 0.4993, 0.833, 0.0131], ["N", 0.4959, 0.3314, 0.0128], ["N", 0.6648, 0.6666, 0.0128], ["N", 0.8319, 0.9976, 0.0125], ["N", 0.6629, 0.165, 0.0125], ["N", 0.8284, 0.4979, 0.0131], ["N", 0.998, 0.8343, 0.0122], ["N", 0.9944, 0.3296, 0.0142], ["Ga", 0.1665, 0.6667, 0.0528], ["Ga", 0.333, 0.0001, 0.0525], ["Ga", 0.1666, 0.1657, 0.0525], ["Ga", 0.3339, 0.5002, 0.053], ["Ga", 0.5006, 0.8337, 0.0527], ["Ga", 0.4993, 0.3329, 0.0525], ["Ga", 0.6667, 0.6669, 0.0524], ["Ga", 0.8336, 0.9995, 0.0522], ["Ga", 0.6663, 0.1666, 0.0523], ["Ga", 0.8324, 0.4999, 0.0527], ["Ga", 0.9997, 0.8338, 0.0521], ["Ga", 0.999, 0.3327, 0.0534], ["N", 0.0, 0.5, 0.0656], ["N", 0.1667, 0.8333, 0.0656], ["N", 0.0, 0.0, 0.0656], ["N", 0.1667, 0.3333, 0.0656], ["N", 0.3333, 0.6667, 0.0656], ["N", 0.3333, 0.1667, 0.0656], ["N", 0.5, 0.5, 0.0656], ["N", 0.6667, 0.8333, 0.0656], ["N", 0.5, 0.0, 0.0656], ["N", 0.6667, 0.3333, 0.0656], ["N", 0.8333, 0.6667, 0.0656], ["N", 0.8333, 0.1667, 0.0656], ["Ga", 0.0, 0.5, 0.1053], ["Ga", 0.1667, 0.8333, 0.1053], ["Ga", 0.0, 0.0, 0.1053], ["Ga", 0.1667, 0.3333, 0.1053], ["Ga", 0.3333, 0.6667, 0.1053], ["Ga", 0.3333, 0.1667, 0.1053], ["Ga", 0.5, 0.5, 0.1053], ["Ga", 0.6667, 0.8333, 0.1053], ["Ga", 0.5, 0.0, 0.1053], ["Ga", 0.6667, 0.3333, 0.1053], ["Ga", 0.8333, 0.6667, 0.1053], ["Ga", 0.8333, 0.1667, 0.1053], ["N", 0.1667, 0.6667, 0.1183], ["N", 0.3333, 1.0, 0.1183], ["N", 0.1667, 0.1667, 0.1183], ["N", 0.3333, 0.5, 0.1183], ["N", 0.5, 0.8333, 0.1183], ["N", 0.5, 0.3333, 0.1183], ["N", 0.6667, 0.6667, 0.1183], ["N", 0.8333, 1.0, 0.1183], ["N", 0.6667, 0.1667, 0.1183], ["N", 0.8333, 0.5, 0.1183], ["N", 0.0, 0.8333, 0.1183], ["N", 1.0, 0.3333, 0.1183], ["Ga", 0.1667, 0.6667, 0.158], ["Ga", 0.3333, 1.0, 0.158], ["Ga", 0.1667, 0.1667, 0.158], ["Ga", 0.3333, 0.5, 0.158], ["Ga", 0.5, 0.8333, 0.158], ["Ga", 0.5, 0.3333, 0.158], ["Ga", 0.6667, 0.6667, 0.158], ["Ga", 0.8333, 1.0, 0.158], ["Ga", 0.6667, 0.1667, 0.158], ["Ga", 0.8333, 0.5, 0.158], ["Ga", 0.0, 0.8333, 0.158], ["Ga", 1.0, 0.3333, 0.158], ["N", 0.0, 0.5, 0.171], ["N", 0.1667, 0.8333, 0.171], ["N", 0.0, 0.0, 0.171], ["N", 0.1667, 0.3333, 0.171], ["N", 0.3333, 0.6667, 0.171], ["N", 0.3333, 0.1667, 0.171], ["N", 0.5, 0.5, 0.171], ["N", 0.6667, 0.8333, 0.171], ["N", 0.5, 0.0, 0.171], ["N", 0.6667, 0.3333, 0.171], ["N", 0.8333, 0.6667, 0.171], ["N", 0.8333, 0.1667, 0.171], ["Ga", 0.0, 0.5, 0.2107], ["Ga", 0.1667, 0.8333, 0.2107], ["Ga", 0.0, 0.0, 0.2107], ["Ga", 0.1667, 0.3333, 0.2107], ["Ga", 0.3333, 0.6667, 0.2107], ["Ga", 0.3333, 0.1667, 0.2107], ["Ga", 0.5, 0.5, 0.2107], ["Ga", 0.6667, 0.8333, 0.2107], ["Ga", 0.5, 0.0, 0.2107], ["Ga", 0.6667, 0.3333, 0.2107], ["Ga", 0.8333, 0.6667, 0.2107], ["Ga", 0.8333, 0.1667, 0.2107], ["N", 0.1667, 0.6667, 0.2236], ["N", 0.3333, 1.0, 0.2236], ["N", 0.1667, 0.1667, 0.2236], ["N", 0.3333, 0.5, 0.2236], ["N", 0.5, 0.8333, 0.2236], ["N", 0.5, 0.3333, 0.2236], ["N", 0.6667, 0.6667, 0.2236], ["N", 0.8333, 1.0, 0.2236], ["N", 0.6667, 0.1667, 0.2236], ["N", 0.8333, 0.5, 0.2236], ["N", 0.0, 0.8333, 0.2236], ["N", 1.0, 0.3333, 0.2236], ["H", 0.3333, 1.0, 0.2443], ["H", 0.1667, 0.1667, 0.2443], ["H", 0.3333, 0.5, 0.2443], ["H", 0.5, 0.8333, 0.2443], ["H", 0.6667, 0.6667, 0.2443], ["H", 0.6667, 0.1667, 0.2443], ["H", 0.8333, 0.5, 0.2443], ["H", 0.0, 0.8333, 0.2443], ["H", 1.0, 0.3333, 0.2443], ["O", 0.0009, 0.6583, 0.6478], ["O", 0.4912, 0.9917, 0.9622], ["O", 0.1707, 0.8306, 0.6061], ["O", 0.5315, 0.2894, 0.7078], ["Mg", 0.8651, 0.8626, 0.7244], ["Zn", 0.3338, 0.0818, 0.7707], ["Zn", 0.9588, 0.7018, 0.8465], ["O", 0.958, 0.7802, 0.7575], ["Mg", 0.7372, 0.9586, 0.7765], ["Zn", 0.1971, 0.82, 0.6902], ["Zn", 0.4742, 0.9701, 0.6714], ["Zn", 0.6682, 0.6669, 0.945], ["O", 0.2026, 0.2744, 0.8629], ["O", 0.6469, 0.3237, 0.9616], ["Zn", 0.5019, 0.1142, 0.8904], ["Zn", 0.3345, 0.503, 0.6255], ["O", 0.0083, 0.0307, 0.9612], ["O", 0.8577, 0.307, 0.6542], ["Zn", 0.4719, 0.679, 0.8732], ["O", 0.0962, 0.6392, 0.707], ["O", 0.9957, 0.2741, 0.9085], ["O", 0.3481, 0.1778, 0.604], ["Zn", 0.0074, 0.2334, 0.8649], ["Zn", 0.1152, 0.229, 0.7544], ["Zn", 0.6809, 0.7729, 0.674], ["Zn", 0.9392, 0.2595, 0.8062], ["O", 0.0807, 0.5925, 0.7639], ["Zn", 0.6667, 0.6724, 0.6228], ["O", 0.9857, 0.4862, 0.9639], ["O", 0.3283, 0.1628, 0.9606], ["Zn", 0.3256, 0.0043, 0.6223], ["O", 0.8073, 0.9447, 0.9073], ["O", 0.7525, 0.5104, 0.8556], ["Zn", 0.1036, 0.5546, 0.8436], ["O", 0.5312, 0.2099, 0.6517], ["Zn", 0.6456, 0.5498, 0.8307], ["Zn", 0.7859, 0.7276, 0.7772], ["Zn", 0.9918, 0.8059, 0.6223], ["O", 0.8476, 0.8107, 0.6507], ["O", 0.6124, 0.862, 0.8549], ["Zn", 0.8845, 0.6821, 0.6758], ["O", 0.252, 0.2342, 0.695], ["Zn", 0.1811, 0.5424, 0.788], ["O", 0.8935, 0.8205, 0.8578], ["Zn", 0.3155, 0.9877, 0.9437], ["O", 0.663, 0.8324, 0.9611], ["O", 0.6332, 0.0006, 0.652], ["O", 0.7933, 0.4732, 0.7481], ["O", 0.3352, 0.9629, 0.906], ["O", 0.024, 0.4998, 0.6066], ["Zn", 0.3855, 0.3212, 0.7246], ["O", 0.6322, 0.1746, 0.8598], ["Zn", 0.1736, 0.1553, 0.6217], ["O", 0.6932, 0.3404, 0.6066], ["O", 0.5004, 0.4889, 0.609], ["Mg", 0.129, 0.3008, 0.68], ["O", 0.288, 0.3509, 0.9205], ["Zn", 0.8239, 0.496, 0.9481], ["Zn", 0.8405, 0.9278, 0.8372], ["Mg", 0.4917, 0.828, 0.9449], ["O", 0.7122, 0.5451, 0.7954], ["O", 0.125, 0.417, 0.8181], ["O", 0.8186, 0.6478, 0.6055], ["O", 0.7635, 0.9343, 0.6967], ["O", 0.2057, 0.4219, 0.7592], ["O", 0.2154, 0.0499, 0.6498], ["Zn", 0.992, 0.3269, 0.9461], ["Zn", 0.184, 0.4329, 0.8979], ["O", 0.8785, 0.118, 0.8366], ["O", 0.8354, 0.1597, 0.6066], ["Mg", 0.8368, 0.0002, 0.9444], ["O", 0.9429, 0.3833, 0.8639], ["O", 0.747, 0.8327, 0.8043], ["O", 0.679, 0.8418, 0.606], ["O", 0.3797, 0.6281, 0.7145], ["Zn", 0.5196, 0.3249, 0.6216], ["Zn", 0.8887, 0.2109, 0.7298], ["O", 0.3695, 0.0032, 0.6983], ["O", 0.9859, 0.1312, 0.6567], ["O", 0.8162, 0.4367, 0.9112], ["Zn", 0.7987, 0.7888, 0.8907], ["O", 0.6975, 0.8088, 0.7495], ["Zn", 0.9772, 0.4656, 0.6827], ["Mg", 0.5515, 0.7621, 0.818], ["Zn", 0.5321, 0.1271, 0.7266], ["Zn", 0.6717, 0.1674, 0.7817], ["Zn", 0.2891, 0.4396, 0.8394], ["O", 0.4954, 0.2889, 0.9021], ["O", 0.168, 0.3208, 0.6079], ["Zn", 0.9928, 0.5435, 0.8937], ["O", 0.3375, 0.6648, 0.9635], ["O", 0.8173, 0.6518, 0.9625], ["Mg", 0.3284, 0.4965, 0.9483], ["O", 0.6568, 0.1066, 0.9116], ["O", 0.5339, 0.2076, 0.7666], ["O", 0.4919, 0.5756, 0.8381], ["Zn", 0.5622, 0.6589, 0.7242], ["Mg", 0.6561, 0.1593, 0.9486], ["Zn", 0.4038, 0.5482, 0.7668], ["O", 0.2559, 0.1664, 0.75], ["O", 0.5977, 0.9758, 0.8017], ["Zn", 0.77, 0.3527, 0.8431], ["Zn", 0.672, 0.465, 0.8918], ["O", 0.3404, 0.671, 0.6078], ["Zn", 0.3512, 0.6396, 0.6758], ["O", 0.395, 0.6818, 0.7896], ["Zn", 0.0018, 0.327, 0.6262], ["O", 0.5207, 0.679, 0.6513], ["O", 0.4635, 0.7791, 0.906], ["Zn", 0.9714, 0.6342, 0.7352], ["O", 0.5043, 0.4806, 0.7476], ["Mg", 0.6717, 0.1645, 0.6265], ["Zn", 0.0967, 0.7712, 0.7832], ["Mg", 0.3714, 0.164, 0.6776], ["Zn", 0.2753, 0.7699, 0.8945], ["Zn", 0.6856, 0.2881, 0.6788], ["Zn", 0.3329, 0.2801, 0.8875], ["O", 0.2699, 0.5628, 0.8669], ["O", 0.1733, 0.8264, 0.9628], ["O", 0.037, 0.3587, 0.7079], ["O", 0.8017, 0.3248, 0.8058], ["Zn", 0.0257, 0.9815, 0.6663], ["O", 0.0064, 0.9882, 0.6057], ["Zn", 0.6584, 0.0476, 0.8381], ["Mg", 0.1729, 0.5335, 0.7288], ["O", 0.5424, 0.9739, 0.747], ["Mg", 0.4291, 0.8707, 0.7782], ["O", 0.8098, 0.4859, 0.6858], ["O", 0.161, 0.5853, 0.916], ["O", 0.0357, 0.8805, 0.6987], ["Mg", 0.8788, 0.5057, 0.7867], ["O", 0.8507, 0.1658, 0.7699], ["Zn", 0.158, 0.6579, 0.9505], ["O", 0.7223, 0.6674, 0.7043], ["Zn", 0.5127, 0.8346, 0.6259], ["O", 0.311, 0.7867, 0.6602], ["O", 0.2834, 0.9125, 0.7857], ["O", 0.1585, 0.3468, 0.9654], ["O", 0.4937, 0.0019, 0.6073], ["Mg", 0.4831, 0.3315, 0.9422], ["O", 0.9799, 0.0773, 0.7336], ["O", 0.1033, 0.6956, 0.8699], ["Zn", 0.645, 0.9414, 0.8934], ["Zn", 0.8154, 0.2625, 0.8949], ["Zn", 0.6112, 0.4063, 0.7676], ["O", 0.7193, 0.1635, 0.7063], ["O", 0.0151, 0.6393, 0.815], ["Zn", 0.6936, 0.4799, 0.7158], ["Zn", 0.851, 0.0029, 0.6227], ["O", 0.4962, 0.4979, 0.9621], ["Zn", 0.8623, 0.5025, 0.6241], ["Zn", 0.6428, 0.9451, 0.7211], ["Zn", 0.1395, 0.0602, 0.7179], ["O", 0.8245, 0.1614, 0.9624], ["Zn", 0.8087, 0.1096, 0.6739], ["Mg", 0.1755, 0.674, 0.6287], ["O", 0.2054, 0.4705, 0.6563], ["Zn", 0.1689, 0.1904, 0.9464], ["O", 0.6583, 0.6205, 0.907]]}, "structure_after_r2scan": {"lattice_angstrom": [[9.567, 5.524, 0.0], [-9.567, 5.524, 0.0], [0.0, 0.0, 49.314]], "sites_fractional": [["Ga", 0.0066, 0.5019, 0.5693], ["Ga", 0.1685, 0.8336, 0.5686], ["Ga", 0.0018, 0.9983, 0.5682], ["Ga", 0.1673, 0.3323, 0.5697], ["Ga", 0.336, 0.6698, 0.5699], ["Ga", 0.3378, 0.1693, 0.5666], ["Ga", 0.5005, 0.4989, 0.57], ["Ga", 0.6693, 0.8367, 0.5684], ["Ga", 0.4995, 0.0013, 0.5696], ["Ga", 0.6744, 0.3363, 0.5685], ["Ga", 0.8318, 0.6631, 0.5688], ["Ga", 0.8356, 0.1668, 0.569], ["N", 0.1708, 0.6686, 0.5558], ["N", 0.3342, 0.0002, 0.5553], ["N", 0.1681, 0.1673, 0.5557], ["N", 0.3347, 0.5005, 0.5571], ["N", 0.5018, 0.8356, 0.5562], ["N", 0.5068, 0.3376, 0.5558], ["N", 0.6656, 0.6663, 0.5564], ["N", 0.8365, 0.0012, 0.5556], ["N", 0.6682, 0.1663, 0.5561], ["N", 0.8396, 0.5016, 0.5557], ["N", 0.9996, 0.8306, 0.5559], ["N", 0.0025, 0.3334, 0.5561], ["Ga", 0.1673, 0.6668, 0.5165], ["Ga", 0.3336, 0.9995, 0.5161], ["Ga", 0.1664, 0.167, 0.5162], ["Ga", 0.3335, 0.5002, 0.517], ["Ga", 0.4999, 0.8337, 0.5167], ["Ga", 0.5016, 0.3347, 0.5163], ["Ga", 0.6663, 0.6664, 0.5166], ["Ga", 0.8337, 0.0004, 0.5163], ["Ga", 0.6667, 0.1663, 0.5166], ["Ga", 0.8346, 0.5003, 0.5164], ["Ga", 1.0, 0.8328, 0.5164], ["Ga", 0.0004, 0.3334, 0.5166], ["N", 0.0, 0.5, 0.5033], ["N", 0.1667, 0.8333, 0.5033], ["N", 0.0, 0.0, 0.5033], ["N", 0.1667, 0.3333, 0.5033], ["N", 0.3333, 0.6667, 0.5033], ["N", 0.3333, 0.1667, 0.5033], ["N", 0.5, 0.5, 0.5033], ["N", 0.6667, 0.8333, 0.5033], ["N", 0.5, 0.0, 0.5033], ["N", 0.6667, 0.3333, 0.5033], ["N", 0.8333, 0.6667, 0.5033], ["N", 0.8333, 0.1667, 0.5033], ["Ga", 0.0, 0.5, 0.4636], ["Ga", 0.1667, 0.8333, 0.4636], ["Ga", 0.0, 0.0, 0.4636], ["Ga", 0.1667, 0.3333, 0.4636], ["Ga", 0.3333, 0.6667, 0.4636], ["Ga", 0.3333, 0.1667, 0.4636], ["Ga", 0.5, 0.5, 0.4636], ["Ga", 0.6667, 0.8333, 0.4636], ["Ga", 0.5, 0.0, 0.4636], ["Ga", 0.6667, 0.3333, 0.4636], ["Ga", 0.8333, 0.6667, 0.4636], ["Ga", 0.8333, 0.1667, 0.4636], ["N", 0.1667, 0.6667, 0.4506], ["N", 0.3333, 1.0, 0.4506], ["N", 0.1667, 0.1667, 0.4506], ["N", 0.3333, 0.5, 0.4506], ["N", 0.5, 0.8333, 0.4506], ["N", 0.5, 0.3333, 0.4506], ["N", 0.6667, 0.6667, 0.4506], ["N", 0.8333, 1.0, 0.4506], ["N", 0.6667, 0.1667, 0.4506], ["N", 0.8333, 0.5, 0.4506], ["N", 0.0, 0.8333, 0.4506], ["N", 1.0, 0.3333, 0.4506], ["Ga", 0.1667, 0.6667, 0.411], ["Ga", 0.3333, 1.0, 0.411], ["Ga", 0.1667, 0.1667, 0.411], ["Ga", 0.3333, 0.5, 0.411], ["Ga", 0.5, 0.8333, 0.411], ["Ga", 0.5, 0.3333, 0.411], ["Ga", 0.6667, 0.6667, 0.411], ["Ga", 0.8333, 1.0, 0.411], ["Ga", 0.6667, 0.1667, 0.411], ["Ga", 0.8333, 0.5, 0.411], ["Ga", 0.0, 0.8333, 0.411], ["Ga", 1.0, 0.3333, 0.411], ["N", 0.0, 0.5, 0.398], ["N", 0.1667, 0.8333, 0.398], ["N", 0.0, 0.0, 0.398], ["N", 0.1667, 0.3333, 0.398], ["N", 0.3333, 0.6667, 0.398], ["N", 0.3333, 0.1667, 0.398], ["N", 0.5, 0.5, 0.398], ["N", 0.6667, 0.8333, 0.398], ["N", 0.5, 0.0, 0.398], ["N", 0.6667, 0.3333, 0.398], ["N", 0.8333, 0.6667, 0.398], ["N", 0.8333, 0.1667, 0.398], ["Ga", 0.0, 0.5, 0.3583], ["Ga", 0.1667, 0.8333, 0.3583], ["Ga", 0.0, 0.0, 0.3583], ["Ga", 0.1667, 0.3333, 0.3583], ["Ga", 0.3333, 0.6667, 0.3583], ["Ga", 0.3333, 0.1667, 0.3583], ["Ga", 0.5, 0.5, 0.3583], ["Ga", 0.6667, 0.8333, 0.3583], ["Ga", 0.5, 0.0, 0.3583], ["Ga", 0.6667, 0.3333, 0.3583], ["Ga", 0.8333, 0.6667, 0.3583], ["Ga", 0.8333, 0.1667, 0.3583], ["N", 0.1667, 0.6667, 0.3453], ["N", 0.3333, 1.0, 0.3453], ["N", 0.1667, 0.1667, 0.3453], ["N", 0.3333, 0.5, 0.3453], ["N", 0.5, 0.8333, 0.3453], ["N", 0.5, 0.3333, 0.3453], ["N", 0.6667, 0.6667, 0.3453], ["N", 0.8333, 1.0, 0.3453], ["N", 0.6667, 0.1667, 0.3453], ["N", 0.8333, 0.5, 0.3453], ["N", 0.0, 0.8333, 0.3453], ["N", 1.0, 0.3333, 0.3453], ["H", 0.3333, 1.0, 0.3246], ["H", 0.1667, 0.1667, 0.3246], ["H", 0.3333, 0.5, 0.3246], ["H", 0.5, 0.8333, 0.3246], ["H", 0.6667, 0.6667, 0.3246], ["H", 0.6667, 0.1667, 0.3246], ["H", 0.8333, 0.5, 0.3246], ["H", 0.0, 0.8333, 0.3246], ["H", 1.0, 0.3333, 0.3246], ["Ga", 0.9947, 0.4971, 0.0016], ["Ga", 0.1643, 0.8346, 0.9998], ["Ga", 0.002, 0.004, 0.9981], ["Ga", 0.1621, 0.3344, 0.0027], ["Ga", 0.332, 0.6671, 0.0011], ["Ga", 0.3308, 0.1671, 0.9991], ["Ga", 0.4999, 0.5011, 0.0001], ["Ga", 0.6644, 0.8336, 0.9997], ["Ga", 0.4946, 0.9983, 0.9999], ["Ga", 0.6621, 0.3339, 0.9998], ["Ga", 0.8315, 0.6689, 0.9995], ["Ga", 0.8312, 0.1658, 0.0004], ["N", 0.1636, 0.6659, 0.0131], ["N", 0.3311, 0.002, 0.0128], ["N", 0.1666, 0.1679, 0.013], ["N", 0.3335, 0.5011, 0.0135], ["N", 0.4988, 0.8346, 0.0131], ["N", 0.4966, 0.3331, 0.0127], ["N", 0.6645, 0.668, 0.0129], ["N", 0.8326, 0.9995, 0.0124], ["N", 0.6634, 0.1666, 0.0124], ["N", 0.8288, 0.5001, 0.013], ["N", 0.9982, 0.836, 0.0122], ["N", 0.9942, 0.3315, 0.0143], ["Ga", 0.1664, 0.6669, 0.0527], ["Ga", 0.3331, 0.0005, 0.0524], ["Ga", 0.1667, 0.166, 0.0525], ["Ga", 0.334, 0.5005, 0.0529], ["Ga", 0.5004, 0.8339, 0.0526], ["Ga", 0.4992, 0.333, 0.0524], ["Ga", 0.6666, 0.667, 0.0525], ["Ga", 0.8337, 0.9998, 0.0522], ["Ga", 0.6662, 0.1667, 0.0523], ["Ga", 0.8323, 0.5001, 0.0526], ["Ga", 0.9997, 0.834, 0.052], ["Ga", 0.9988, 0.3329, 0.0534], ["N", 0.0, 0.5, 0.0656], ["N", 0.1667, 0.8333, 0.0656], ["N", 0.0, 0.0, 0.0656], ["N", 0.1667, 0.3333, 0.0656], ["N", 0.3333, 0.6667, 0.0656], ["N", 0.3333, 0.1667, 0.0656], ["N", 0.5, 0.5, 0.0656], ["N", 0.6667, 0.8333, 0.0656], ["N", 0.5, 0.0, 0.0656], ["N", 0.6667, 0.3333, 0.0656], ["N", 0.8333, 0.6667, 0.0656], ["N", 0.8333, 0.1667, 0.0656], ["Ga", 0.0, 0.5, 0.1053], ["Ga", 0.1667, 0.8333, 0.1053], ["Ga", 0.0, 0.0, 0.1053], ["Ga", 0.1667, 0.3333, 0.1053], ["Ga", 0.3333, 0.6667, 0.1053], ["Ga", 0.3333, 0.1667, 0.1053], ["Ga", 0.5, 0.5, 0.1053], ["Ga", 0.6667, 0.8333, 0.1053], ["Ga", 0.5, 0.0, 0.1053], ["Ga", 0.6667, 0.3333, 0.1053], ["Ga", 0.8333, 0.6667, 0.1053], ["Ga", 0.8333, 0.1667, 0.1053], ["N", 0.1667, 0.6667, 0.1183], ["N", 0.3333, 1.0, 0.1183], ["N", 0.1667, 0.1667, 0.1183], ["N", 0.3333, 0.5, 0.1183], ["N", 0.5, 0.8333, 0.1183], ["N", 0.5, 0.3333, 0.1183], ["N", 0.6667, 0.6667, 0.1183], ["N", 0.8333, 1.0, 0.1183], ["N", 0.6667, 0.1667, 0.1183], ["N", 0.8333, 0.5, 0.1183], ["N", 0.0, 0.8333, 0.1183], ["N", 1.0, 0.3333, 0.1183], ["Ga", 0.1667, 0.6667, 0.158], ["Ga", 0.3333, 1.0, 0.158], ["Ga", 0.1667, 0.1667, 0.158], ["Ga", 0.3333, 0.5, 0.158], ["Ga", 0.5, 0.8333, 0.158], ["Ga", 0.5, 0.3333, 0.158], ["Ga", 0.6667, 0.6667, 0.158], ["Ga", 0.8333, 1.0, 0.158], ["Ga", 0.6667, 0.1667, 0.158], ["Ga", 0.8333, 0.5, 0.158], ["Ga", 0.0, 0.8333, 0.158], ["Ga", 1.0, 0.3333, 0.158], ["N", 0.0, 0.5, 0.171], ["N", 0.1667, 0.8333, 0.171], ["N", 0.0, 0.0, 0.171], ["N", 0.1667, 0.3333, 0.171], ["N", 0.3333, 0.6667, 0.171], ["N", 0.3333, 0.1667, 0.171], ["N", 0.5, 0.5, 0.171], ["N", 0.6667, 0.8333, 0.171], ["N", 0.5, 0.0, 0.171], ["N", 0.6667, 0.3333, 0.171], ["N", 0.8333, 0.6667, 0.171], ["N", 0.8333, 0.1667, 0.171], ["Ga", 0.0, 0.5, 0.2107], ["Ga", 0.1667, 0.8333, 0.2107], ["Ga", 0.0, 0.0, 0.2107], ["Ga", 0.1667, 0.3333, 0.2107], ["Ga", 0.3333, 0.6667, 0.2107], ["Ga", 0.3333, 0.1667, 0.2107], ["Ga", 0.5, 0.5, 0.2107], ["Ga", 0.6667, 0.8333, 0.2107], ["Ga", 0.5, 0.0, 0.2107], ["Ga", 0.6667, 0.3333, 0.2107], ["Ga", 0.8333, 0.6667, 0.2107], ["Ga", 0.8333, 0.1667, 0.2107], ["N", 0.1667, 0.6667, 0.2236], ["N", 0.3333, 1.0, 0.2236], ["N", 0.1667, 0.1667, 0.2236], ["N", 0.3333, 0.5, 0.2236], ["N", 0.5, 0.8333, 0.2236], ["N", 0.5, 0.3333, 0.2236], ["N", 0.6667, 0.6667, 0.2236], ["N", 0.8333, 1.0, 0.2236], ["N", 0.6667, 0.1667, 0.2236], ["N", 0.8333, 0.5, 0.2236], ["N", 0.0, 0.8333, 0.2236], ["N", 1.0, 0.3333, 0.2236], ["H", 0.3333, 1.0, 0.2443], ["H", 0.1667, 0.1667, 0.2443], ["H", 0.3333, 0.5, 0.2443], ["H", 0.5, 0.8333, 0.2443], ["H", 0.6667, 0.6667, 0.2443], ["H", 0.6667, 0.1667, 0.2443], ["H", 0.8333, 0.5, 0.2443], ["H", 0.0, 0.8333, 0.2443], ["H", 1.0, 0.3333, 0.2443], ["O", 0.0051, 0.6673, 0.6488], ["O", 0.4925, 0.9947, 0.9621], ["O", 0.1696, 0.8357, 0.6062], ["O", 0.5244, 0.3026, 0.7078], ["Mg", 0.8598, 0.8778, 0.7247], ["Zn", 0.3312, 0.1047, 0.7709], ["Zn", 0.957, 0.7281, 0.8461], ["O", 0.9516, 0.8009, 0.7572], ["Mg", 0.7379, 0.9815, 0.7771], ["Zn", 0.202, 0.835, 0.6901], ["Zn", 0.476, 0.986, 0.6708], ["Zn", 0.6664, 0.6709, 0.9447], ["O", 0.2012, 0.296, 0.8617], ["O", 0.6488, 0.3266, 0.9616], ["Zn", 0.4991, 0.1341, 0.8897], ["Zn", 0.3346, 0.5096, 0.6254], ["O", 0.01, 0.0343, 0.9612], ["O", 0.8565, 0.3338, 0.6516], ["Zn", 0.4727, 0.6993, 0.8733], ["O", 0.0895, 0.658, 0.7068], ["O", 0.991, 0.2949, 0.9071], ["O", 0.3471, 0.1799, 0.6038], ["Zn", 0.0062, 0.2571, 0.8646], ["Zn", 0.1069, 0.2486, 0.7542], ["Zn", 0.6781, 0.7773, 0.6743], ["Zn", 0.9369, 0.2841, 0.8062], ["O", 0.0762, 0.616, 0.7635], ["Zn", 0.6653, 0.6765, 0.6228], ["O", 0.9847, 0.4888, 0.9638], ["O", 0.3289, 0.1688, 0.9605], ["Zn", 0.3233, 0.0081, 0.6228], ["O", 0.804, 0.9617, 0.908], ["O", 0.7481, 0.5349, 0.8553], ["Zn", 0.0979, 0.5776, 0.8428], ["O", 0.5271, 0.2155, 0.6519], ["Zn", 0.6453, 0.5786, 0.8301], ["Zn", 0.7798, 0.7473, 0.7773], ["Zn", 0.9903, 0.8094, 0.6228], ["O", 0.8483, 0.8238, 0.6508], ["O", 0.6145, 0.8875, 0.8551], ["Zn", 0.8901, 0.6996, 0.6764], ["O", 0.2469, 0.2474, 0.6949], ["Zn", 0.1768, 0.5668, 0.7876], ["O", 0.8938, 0.8468, 0.8581], ["Zn", 0.3159, 0.9932, 0.9432], ["O", 0.6619, 0.8353, 0.9615], ["O", 0.6349, 0.0126, 0.6516], ["O", 0.7894, 0.4918, 0.7477], ["O", 0.3344, 0.9804, 0.9053], ["O", 0.0247, 0.5059, 0.6065], ["Zn", 0.3794, 0.3353, 0.7249], ["O", 0.6257, 0.1977, 0.8588], ["Zn", 0.1749, 0.1613, 0.6213], ["O", 0.6889, 0.3425, 0.6061], ["O", 0.4985, 0.4924, 0.6089], ["Mg", 0.1253, 0.3163, 0.6801], ["O", 0.2746, 0.3594, 0.9198], ["Zn", 0.8251, 0.5016, 0.948], ["Zn", 0.833, 0.9494, 0.8379], ["Mg", 0.4902, 0.8296, 0.9449], ["O", 0.707, 0.5649, 0.795], ["O", 0.1223, 0.4435, 0.8181], ["O", 0.818, 0.6499, 0.6063], ["O", 0.7513, 0.9386, 0.6971], ["O", 0.1986, 0.442, 0.7592], ["O", 0.2129, 0.0595, 0.6501], ["Zn", 0.991, 0.3289, 0.9454], ["Zn", 0.1803, 0.4549, 0.8978], ["O", 0.8764, 0.1418, 0.8364], ["O", 0.8357, 0.1639, 0.6065], ["Mg", 0.8362, 0.0019, 0.9453], ["O", 0.9381, 0.4064, 0.8633], ["O", 0.7437, 0.8525, 0.8047], ["O", 0.6769, 0.8456, 0.6061], ["O", 0.3757, 0.6441, 0.7143], ["Zn", 0.5179, 0.3289, 0.6214], ["Zn", 0.8845, 0.2295, 0.7293], ["O", 0.3683, 0.0159, 0.6976], ["O", 0.9796, 0.1455, 0.6575], ["O", 0.8126, 0.4602, 0.9102], ["Zn", 0.7938, 0.8067, 0.8904], ["O", 0.6915, 0.8287, 0.7499], ["Zn", 0.974, 0.4863, 0.6818], ["Mg", 0.5485, 0.7867, 0.8179], ["Zn", 0.5298, 0.1438, 0.7262], ["Zn", 0.6694, 0.1894, 0.7817], ["Zn", 0.2868, 0.4652, 0.8393], ["O", 0.4907, 0.3072, 0.9018], ["O", 0.1679, 0.3252, 0.6079], ["Zn", 0.9896, 0.5674, 0.8928], ["O", 0.3365, 0.6657, 0.9633], ["O", 0.8148, 0.6558, 0.9626], ["Mg", 0.327, 0.4963, 0.9489], ["O", 0.6562, 0.1302, 0.9106], ["O", 0.5306, 0.2277, 0.7666], ["O", 0.49, 0.6016, 0.8382], ["Zn", 0.5571, 0.6719, 0.7249], ["Mg", 0.6571, 0.1626, 0.9485], ["Zn", 0.3962, 0.5647, 0.7674], ["O", 0.2463, 0.1836, 0.7504], ["O", 0.5953, 0.9966, 0.8016], ["Zn", 0.7643, 0.3771, 0.8426], ["Zn", 0.6656, 0.4843, 0.8912], ["O", 0.3405, 0.6765, 0.6075], ["Zn", 0.3519, 0.6517, 0.6754], ["O", 0.3914, 0.7032, 0.7894], ["Zn", 0.002, 0.3319, 0.6262], ["O", 0.5197, 0.6846, 0.651], ["O", 0.463, 0.7977, 0.9059], ["Zn", 0.9664, 0.656, 0.7352], ["O", 0.4944, 0.4954, 0.748], ["Mg", 0.6721, 0.1715, 0.6259], ["Zn", 0.0925, 0.794, 0.7829], ["Mg", 0.3682, 0.1768, 0.6779], ["Zn", 0.2739, 0.788, 0.8936], ["Zn", 0.6863, 0.3004, 0.6778], ["Zn", 0.3282, 0.2996, 0.8869], ["O", 0.2686, 0.5861, 0.8673], ["O", 0.1761, 0.833, 0.9629], ["O", 0.0334, 0.3791, 0.7071], ["O", 0.7978, 0.3474, 0.8055], ["Zn", 0.0249, 0.9973, 0.6664], ["O", 0.0052, 0.9934, 0.6059], ["Zn", 0.6572, 0.0722, 0.838], ["Mg", 0.1676, 0.5532, 0.7286], ["O", 0.5384, 0.9942, 0.7466], ["Mg", 0.4259, 0.8928, 0.778], ["O", 0.8014, 0.4997, 0.6843], ["O", 0.1557, 0.6066, 0.9149], ["O", 0.0283, 0.8972, 0.6992], ["Mg", 0.8741, 0.5279, 0.7863], ["O", 0.8497, 0.1881, 0.77], ["Zn", 0.1566, 0.662, 0.9507], ["O", 0.7175, 0.6796, 0.7053], ["Zn", 0.5113, 0.8419, 0.6261], ["O", 0.3158, 0.8011, 0.6593], ["O", 0.2796, 0.9335, 0.7853], ["O", 0.1557, 0.3487, 0.9658], ["O", 0.4925, 0.0061, 0.6072], ["Mg", 0.4877, 0.3346, 0.9424], ["O", 0.9722, 0.0967, 0.7329], ["O", 0.1017, 0.7193, 0.8689], ["Zn", 0.6439, 0.9632, 0.8937], ["Zn", 0.8122, 0.2871, 0.8939], ["Zn", 0.6069, 0.4261, 0.7673], ["O", 0.7188, 0.1791, 0.7051], ["O", 0.0084, 0.6628, 0.8145], ["Zn", 0.6886, 0.4912, 0.7151], ["Zn", 0.8483, 0.0063, 0.6232], ["O", 0.4955, 0.4983, 0.962], ["Zn", 0.8615, 0.4993, 0.6261], ["Zn", 0.6341, 0.9511, 0.7222], ["Zn", 0.1315, 0.0768, 0.7184], ["O", 0.8248, 0.1639, 0.9624], ["Zn", 0.8021, 0.1114, 0.6752], ["Mg", 0.1759, 0.6792, 0.6288], ["O", 0.2048, 0.4827, 0.6557], ["Zn", 0.1692, 0.196, 0.946], ["O", 0.6489, 0.6384, 0.9063]]}, "definitions": "The barrier for holes is the channel's valence edge less the insulator's, and that for electrons is the insulator's conduction edge less the channel's. By our own rule, the glass's valence edge passes over one filled level for every 20 anions, which in oxides usually puts it 0.2 to 0.7 eV under the highest, and with nitrogen can put it further. Its conduction edge passes over up to as many empty levels that are spread over fewer than ten atoms.", "run_times": ["r²SCAN and HSE06 on the channel's crystal (4 atoms): 11 s on 16 vCPUs (Intel Xeon).", "melt, quench and vibrations of the glass with PET-MAD, 6 runs (140 atoms): 1,102 to 3,442 s each on 4 vCPUs (AMD EPYC, Intel Xeon).", "r²SCAN relaxation of the glass in the DFT code, 6 runs (140 atoms): 348 to 850 s each on 16 vCPUs (Intel Xeon).", "levels of the glass in the DFT code, once with HSE06 and twice with dielectric-dependent PBE0, 6 runs (140 atoms): 818 to 3,682 s each on 16 vCPUs (Intel Xeon).", "melt and quench of the insulator on the channel with PET-MAD, 10 runs (327 atoms): 1,669 to 2,288 s each on 16 vCPUs (AMD EPYC).", "r²SCAN relaxation of the stack in the DFT code, 10 runs (417 atoms): 431 to 1,272 s each on 16 vCPUs (Intel Xeon)."]}